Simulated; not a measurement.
{"formula": "ScCoRuSi2", "space_group": "I-4m2", "property": "orbital make-up of the electronic states", "method": {"name": "r²SCAN, with Löwdin's projections of the states", "program": "our DFT code", "known_error": "In our tests on 61 crystals, our DFT code and VASP agreed within 0.05 eV on a centre and 1 point on a share nine times in ten, but another choice of orbitals often changes a share by 10 to 60% of itself, and typically moves a centre by 0.1 eV, or by 0.3 for an early metal's d and 0.7 for a metal's p."}, "notes": ["Our DFT code projects the states on free atoms' orbitals, made orthogonal by Löwdin's method, and our own script averages over energy, so counts and shares are approximate.", "A shell's centre is the mean energy of the middle 80% of its filled states, over all its element's atoms, and its marks are the means around their 10% and 90% points. Its count includes its share of the bonds, so a formally empty shell has one too.", "Energies are from the Fermi level, and states are counted down to −12 eV, or −17 for Sc 3d and Si 3p. A shell may have gaps between its marks, so its centre is a mean and needn't be a level. Weight in a distant band can pull a mark far out, and the centre too.", "Densities of states are of both spins, and are converged to about 5%, except beside narrow peaks and in dips. Those at the Fermi level are averaged over about 0.1 eV, so beside a steep edge they take in its tail.", "The rest of the states lies in shells that aren't named, such as most elements' outer s, or in no orbital, as between the atoms. Most metals' empty p shells aren't projected on, so their neighbours' counts and shares take in part of that weight.", "The d shell of Sc is wide enough to take in part of the neighbours' states, so its weight in the filled states and at the Fermi level can be too high.", "The remaining notes are on the crystal's structure and ground state.", "r²SCAN puts the magnetic metals Cr, Fe and Co too low in energy beside many of their compounds, so one that has been made can seem unstable, most of all where that element is among its competing phases."], "structure": {"cell": {"a": 3.923, "c": 9.492}, "sites": [["Sc", "2a", 0, 0, 0], ["Co", "2c", 0, 0.5, 0.25], ["Ru", "2d", 0, 0.5, 0.75], ["Si", "4e", 0, 0, 0.3745]], "relaxed_in": "r²SCAN", "starting_structure": "a calculated one from the Alexandria database"}, "values": {"filled_shells": {"Sc 3d": {"electrons_per_atom": 1.8, "centre_eV": -2.18, "lower_mark_eV": -6.4, "upper_mark_eV": -0.3}, "Co 3d": {"electrons_per_atom": 8.0, "centre_eV": -1.74, "lower_mark_eV": -3.6, "upper_mark_eV": -0.7}, "Ru 4d": {"electrons_per_atom": 7.6, "centre_eV": -2.92, "lower_mark_eV": -5.5, "upper_mark_eV": -0.9}, "Si 3p": {"electrons_per_atom": 2.9, "centre_eV": -3.81, "lower_mark_eV": -6.7, "upper_mark_eV": -1.5}}, "states_at_the_fermi_level_per_eV_per_atom": 0.37, "mean_states_per_eV_per_atom_in_ranges_from_the_fermi_level": {"−1.5 to 0 eV": 0.95, "−0.3 to 0 eV": 0.43, "0 to 0.3 eV": 0.36, "0 to 1.5 eV": 0.51}, "shares_at_the_fermi_level_percent": {"Sc 3d": 28, "Co 3d": 25, "Ru 4d": 19, "Si 3p": 14, "the rest": 13}, "states_at_the_fermi_level_per_eV_per_atom_of_its_element": {"Sc 3d": 0.53, "Co 3d": 0.47, "Ru 4d": 0.36, "Si 3p": 0.13}}, "ground_state": {"method": "r²SCAN", "program": "our DFT code", "energy_above_hull_meV_per_atom": 26, "magnetic_order": "none"}, "notes_on_the_results": {"notes": ["Within 1.5 eV of the Fermi level the density of states, per eV and atom and averaged over about 0.1 eV, is highest (1.64) at −1.30 eV. It stays above half of that from −2.38 to −0.48 eV, which reaches beyond those 1.5 eV. Within 1.5 eV of the Fermi level it is lowest (0.34) at +0.70 eV."]}, "run_times": {"this_property": ["Our DFT code, r²SCAN single point with density of states (5 atoms, 10×10×10 k-mesh, 18×18×18 k-mesh for the density of states): 45 s on 4 vCPUs (AMD EPYC)."]}}